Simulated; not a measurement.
{"formula": "C18H14O3", "space_group": "P-1", "property": "electric field gradients and quadrupole couplings", "method": {"name": "r²SCAN+rVV10", "program": "dft", "known_error": "In our tests on 74 crystals, 83 quadrupole couplings of various elements lay typically 10% from the measured ones, and within 25% four times in five, though small ones can be far off."}, "notes": ["The gradients are for atoms at rest. Vzz is the tensor's principal value of largest size. A coupling is the size of eQVzz/h, for the isotope's tabulated quadrupole moment Q (Stone, IAEA, INDC(NDS)-0833, 2021). A site's number counts its element's sites in the structure's order.", "Our tests had no ²H. Where water or a CH₃, NH₃ or NH₄ group turns, a measured coupling is an average, and can be far smaller."], "caution": "The crystal's structure or ground state is in some doubt; see the notes after the results.", "values": {"sites": {"C1": {"Vzz_1e21_V_per_m2": 2.24, "asymmetry": 0.66}, "C2": {"Vzz_1e21_V_per_m2": 3.47, "asymmetry": 0.07}, "C3": {"Vzz_1e21_V_per_m2": 3.55, "asymmetry": 0.75}, "C4": {"Vzz_1e21_V_per_m2": -3.76, "asymmetry": 0.27}, "C5": {"Vzz_1e21_V_per_m2": 2.38, "asymmetry": 0.55}, "C6": {"Vzz_1e21_V_per_m2": 1.61, "asymmetry": 0.44}, "C7": {"Vzz_1e21_V_per_m2": -0.31, "asymmetry": 0.6}, "C8": {"Vzz_1e21_V_per_m2": 2.66, "asymmetry": 0.24}, "C9": {"Vzz_1e21_V_per_m2": -1.18, "asymmetry": 0.65}, "C10": {"Vzz_1e21_V_per_m2": 3.22, "asymmetry": 0.15}, "C11": {"Vzz_1e21_V_per_m2": 2.04, "asymmetry": 0.42}, "C12": {"Vzz_1e21_V_per_m2": 1.2, "asymmetry": 0.58}, "C13": {"Vzz_1e21_V_per_m2": 2.66, "asymmetry": 0.67}, "C14": {"Vzz_1e21_V_per_m2": 3.73, "asymmetry": 0.12}, "C15": {"Vzz_1e21_V_per_m2": 4.48, "asymmetry": 0.08}, "C16": {"Vzz_1e21_V_per_m2": 4.19, "asymmetry": 0.13}, "C17": {"Vzz_1e21_V_per_m2": 0.92, "asymmetry": 0.12}, "C18": {"Vzz_1e21_V_per_m2": 0.78, "asymmetry": 0.12}, "H1": {"Vzz_1e21_V_per_m2": 2.94, "asymmetry": 0.12, "isotope": "2H", "quadrupole_coupling_size_MHz": 0.203, "highest_NQR_line_MHz": 0.159}, "H2": {"Vzz_1e21_V_per_m2": 2.73, "asymmetry": 0.05, "isotope": "2H", "quadrupole_coupling_size_MHz": 0.189, "highest_NQR_line_MHz": 0.144}, "H3": {"Vzz_1e21_V_per_m2": 2.89, "asymmetry": 0.07, "isotope": "2H", "quadrupole_coupling_size_MHz": 0.2, "highest_NQR_line_MHz": 0.153}, "H4": {"Vzz_1e21_V_per_m2": 2.75, "asymmetry": 0.02, "isotope": "2H", "quadrupole_coupling_size_MHz": 0.19, "highest_NQR_line_MHz": 0.144}, "H5": {"Vzz_1e21_V_per_m2": 2.65, "asymmetry": 0.02, "isotope": "2H", "quadrupole_coupling_size_MHz": 0.183, "highest_NQR_line_MHz": 0.138}, "H6": {"Vzz_1e21_V_per_m2": 2.87, "asymmetry": 0.05, "isotope": "2H", "quadrupole_coupling_size_MHz": 0.199, "highest_NQR_line_MHz": 0.151}, "H7": {"Vzz_1e21_V_per_m2": 2.79, "asymmetry": 0.05, "isotope": "2H", "quadrupole_coupling_size_MHz": 0.193, "highest_NQR_line_MHz": 0.147}, "H8": {"Vzz_1e21_V_per_m2": 2.8, "asymmetry": 0.03, "isotope": "2H", "quadrupole_coupling_size_MHz": 0.193, "highest_NQR_line_MHz": 0.147}, "H9": {"Vzz_1e21_V_per_m2": 2.74, "asymmetry": 0.05, "isotope": "2H", "quadrupole_coupling_size_MHz": 0.189, "highest_NQR_line_MHz": 0.144}, "H10": {"Vzz_1e21_V_per_m2": 2.77, "asymmetry": 0.03, "isotope": "2H", "quadrupole_coupling_size_MHz": 0.192, "highest_NQR_line_MHz": 0.145}, "H11": {"Vzz_1e21_V_per_m2": 2.83, "asymmetry": 0.04, "isotope": "2H", "quadrupole_coupling_size_MHz": 0.196, "highest_NQR_line_MHz": 0.149}, "H12": {"Vzz_1e21_V_per_m2": 2.74, "asymmetry": 0.03, "isotope": "2H", "quadrupole_coupling_size_MHz": 0.189, "highest_NQR_line_MHz": 0.143}, "H13": {"Vzz_1e21_V_per_m2": 2.82, "asymmetry": 0.03, "isotope": "2H", "quadrupole_coupling_size_MHz": 0.195, "highest_NQR_line_MHz": 0.148}, "H14": {"Vzz_1e21_V_per_m2": 2.77, "asymmetry": 0.02, "isotope": "2H", "quadrupole_coupling_size_MHz": 0.192, "highest_NQR_line_MHz": 0.145}, "O1": {"Vzz_1e21_V_per_m2": 13.7, "asymmetry": 0.12, "Vzz_axis": "at 37° to its shortest bond (to C)", "isotope": "17O", "quadrupole_coupling_size_MHz": 8.5, "highest_NQR_line_MHz": 2.54}, "O2": {"Vzz_1e21_V_per_m2": -18.8, "asymmetry": 0.37, "Vzz_axis": "at 89° to its shortest bond (to C)", "isotope": "17O", "quadrupole_coupling_size_MHz": 11.6, "highest_NQR_line_MHz": 3.4}, "O3": {"Vzz_1e21_V_per_m2": -17.7, "asymmetry": 0.26, "Vzz_axis": "at 89° to its shortest bond (to C)", "isotope": "17O", "quadrupole_coupling_size_MHz": 11.0, "highest_NQR_line_MHz": 3.24}}}, "structure": {"cell": {"a": 7.534, "b": 7.777, "c": 11.498, "alpha": 85.59, "beta": 87.09, "gamma": 66.87}, "sites": [["C", "2i", 0.0275, 0.2362, 0.4313], ["C", "2i", 0.0368, 0.7454, 0.3589], ["C", "2i", 0.0296, 0.6621, 0.8747], ["C", "2i", 0.0344, 0.691, 0.6842], ["C", "2i", 0.0799, 0.0741, 0.8674], ["C", "2i", 0.0909, 0.6722, 0.4736], ["C", "2i", 0.1283, 0.808, 0.1509], ["C", "2i", 0.1411, 0.099, 0.6588], ["C", "2i", 0.1571, 0.6635, 0.2531], ["C", "2i", 0.1973, 0.0804, 0.4502], ["C", "2i", 0.1984, 0.5248, 0.8424], ["C", "2i", 0.2014, 0.5428, 0.7169], ["C", "2i", 0.2071, 0.0282, 0.7775], ["C", "2i", 0.2551, 0.0151, 0.563], ["C", "2i", 0.2664, 0.5012, 0.4991], ["C", "2i", 0.328, 0.4342, 0.6287], ["C", "2i", 0.3482, 0.3887, 0.9199], ["C", "2i", 0.4146, 0.9026, 0.7959], ["H", "2i", 0.0383, 0.2949, 0.0418], ["H", "2i", 0.1177, 0.5503, 0.2271], ["H", "2i", 0.1293, 0.0171, 0.9546], ["H", "2i", 0.1956, 0.737, 0.0719], ["H", "2i", 0.2057, 0.8976, 0.1675], ["H", "2i", 0.2853, 0.0094, 0.3776], ["H", "2i", 0.3085, 0.5984, 0.2749], ["H", "2i", 0.3053, 0.409, 1.0115], ["H", "2i", 0.3895, 0.8944, 0.5752], ["H", "2i", 0.3745, 0.2447, 0.9016], ["H", "2i", 0.441, 0.8687, 0.889], ["H", "2i", 0.456, 0.7715, 0.7527], ["H", "2i", 0.4852, 0.4051, 0.9053], ["H", "2i", 0.5101, 0.97, 0.7601], ["O", "2i", 0.0726, 0.2359, 0.2208], ["O", "2i", 0.367, 0.4014, 0.4248], ["O", "2i", 0.4727, 0.2925, 0.6466]], "relaxed_in": "r²SCAN+rVV10", "starting_structure": "a measured one from the Crystallography Open Database"}, "ground_state": {"method": "r²SCAN+rVV10", "program": "dft", "energy_above_hull_meV_per_atom": 215, "magnetic_order": "none"}, "notes_on_the_results": {"notes": ["By Löwdin's projections, O1's p orbital along the axis of Vzz holds 1.28 electrons, and the two across it 1.67 each on average; O2's p orbital along the axis of Vzz holds 1.84 electrons, and the two across it 1.42 each on average; O3's p orbital along the axis of Vzz holds 1.85 electrons, and the two across it 1.43 each on average. These counts move charge from anions to cations, so they compare only between sites with like neighbours, and to about 0.03 electron. In our tests such counts followed large changes of a gradient, but not always those of about 10%.", "The remaining notes are on the crystal's structure and ground state.", "Its volume ends 8% smaller than in the measured structure from which it began. The calculation leaves out thermal and zero-point expansion.", "In our tests on crystals of molecules, so narrow a gap in r²SCAN+rVV10 was typically 25 to 40% narrower than HSE06's, which may itself be too narrow."]}, "run_times": {"this_property": ["r²SCAN+rVV10 single point with electric field gradients (70 atoms, 75 k-points): 39 s on 16 vCPUs (Intel Xeon).", "r²SCAN+rVV10 single point (70 atoms, 75 k-points): 51 s on 16 vCPUs (AMD EPYC).", "Together these used 24 vCPU-minutes."]}}